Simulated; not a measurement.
{"formula": "CaRhIn4", "space_group": "Pmma", "property": "Seebeck coefficient against doping and temperature", "of": {"carriers": "electrons"}, "method": {"name": "Boltzmann equation at a constant relaxation time, on HSE06's bands with spin–orbit coupling, as our own script fitted them to its levels and r²SCAN's", "program": "The DFT code and BoltzTraP2 26.3.1", "known_error": "In our tests on five undoped semimetals at 300 K, it had the wrong sign in two, and missed the measured coefficients by 8 to 79 μV/K, while it gave another, Fe₂VAl, a false gap of about 1 eV. In later tests with the DFT code on ScAs and WSi₂, whose bands overlap by over 1 eV, it had the right signs, and missed their small coefficients by up to 7 μV/K. Our only test on a doped crystal whose bands overlap by over 0.1 eV in r²SCAN was Cu₃SbSe₄, which is really a semiconductor, and there it missed measured coefficients by up to 370 μV/K. Our checks add no k-points between the lines that a note describes, so a value can occasionally be off by several times what they show, above all where many bands cross near an edge, as in a supercell."}, "notes": ["Each mass is that of one parabolic band with as many electrons and the same conductivity or Seebeck coefficient. Those are of the electrons alone, and count the undoped crystal's own among them. The Seebeck mass is null where no such band was found.", "The values without an axis are for grains of all orientations side by side.", "While one sign of carrier conducts, the coefficient depends on how the relaxation time changes with energy, and not on its length. The second set of values has scattering in proportion to the density of states, which in doped crystals missed measurements by more, nearly always falling short, and sometimes had the wrong sign. Among undoped semimetals it had the measured sign in CoSi, NbP, NbAs, TaAs and ScAs, but on r²SCAN's bands not in Fe₂VAl.", "Doping only moves the Fermi level in the static crystal's bands, which is crude at 10²¹ per cm³. Phonon drag and polarons are left out, and whether the crystal can be so doped or so heated isn't calculated."], "caution": "Some of these results are doubtful; see the notes after them.", "structure": {"cell": {"a": 8.681, "b": 4.263, "c": 7.468}, "sites": [["Ca", "2e", 0.25, 0, 0.3992], ["Rh", "2e", 0.25, 0, 0.8073], ["In", "2a", 0, 0, 0], ["In", "2f", 0.25, 0.5, 0.0655], ["In", "4j", 0.0654, 0.5, 0.6863]], "relaxed_in": "r²SCAN", "starting_structure": "a calculated one from the Materials Project"}, "values": {"net_doping_per_cm3": [1e+18, 1e+19, 1e+20, 1e+21], "seebeck_coefficient_microvolt_per_K": {"300 K": [1, 1, 1, 2], "600 K": [2, 2, 2, 3], "900 K": [4, 4, 4, 4]}, "seebeck_coefficient_with_scattering_by_density_of_states_microvolt_per_K": {"300 K": [-11, -11, -10, -4], "600 K": [-20, -20, -18, -7], "900 K": [-24, -24, -23, -9]}, "seebeck_coefficient_by_axis_microvolt_per_K": {"a": {"300 K": [0, 0, -1, -4], "600 K": [1, 1, 0, -8], "900 K": [2, 2, 1, -12]}, "b": {"300 K": [2, 2, 2, 4], "600 K": [4, 4, 4, 8], "900 K": [7, 7, 7, 11]}, "c": {"300 K": [0, 0, 1, 3], "600 K": [0, 0, 0, 6], "900 K": [0, 0, 1, 7]}}, "conductivity_over_relaxation_time_1e18_per_ohm_m_s": {"300 K": [310, 310, 310, 300], "600 K": [310, 310, 310, 300], "900 K": [310, 310, 310, 300]}, "conductivity_over_relaxation_time_by_axis_1e18_per_ohm_m_s": {"a": {"300 K": [200, 200, 200, 210], "600 K": [200, 200, 200, 210], "900 K": [210, 210, 210, 220]}, "b": {"300 K": [480, 480, 480, 450], "600 K": [480, 480, 480, 450], "900 K": [470, 470, 470, 450]}, "c": {"300 K": [250, 250, 250, 240], "600 K": [250, 250, 250, 240], "900 K": [240, 240, 240, 240]}}, "undoped_seebeck_coefficient_microvolt_per_K": {"300 K": 1, "600 K": 2, "900 K": 4}, "undoped_seebeck_coefficient_with_scattering_by_density_of_states_microvolt_per_K": {"300 K": -11, "600 K": -20, "900 K": -24}, "undoped_seebeck_coefficient_by_axis_microvolt_per_K": {"a": {"300 K": 0, "600 K": 1, "900 K": 2}, "b": {"300 K": 2, "600 K": 4, "900 K": 6}, "c": {"300 K": 0, "600 K": 0, "900 K": 0}}, "undoped_conductivity_over_relaxation_time_1e18_per_ohm_m_s": {"300 K": 310, "600 K": 310, "900 K": 310}, "undoped_conductivity_over_relaxation_time_by_axis_1e18_per_ohm_m_s": {"a": {"300 K": 200, "600 K": 200, "900 K": 210}, "b": {"300 K": 480, "600 K": 480, "900 K": 470}, "c": {"300 K": 250, "600 K": 250, "900 K": 240}}, "undoped_carriers_of_each_sign_per_cm3": {"300 K": 3.5e+21, "600 K": 3.5e+21, "900 K": 3.5e+21}, "fermi_level_above_the_conduction_band_bottom_eV": {"300 K": [1.35, 1.35, 1.36, 1.48], "600 K": [1.35, 1.35, 1.36, 1.49], "900 K": [1.36, 1.36, 1.37, 1.49]}, "conductivity_mass_in_electron_masses": {"300 K": [0.8, 0.8, 0.81, 0.92], "600 K": [0.81, 0.81, 0.82, 0.93], "900 K": [0.83, 0.83, 0.84, 0.94]}, "seebeck_mass_in_electron_masses": {"300 K": [null, null, null, null], "600 K": [null, null, null, null], "900 K": [null, null, null, null]}, "overlap_of_these_bands_eV": 3.35}, "ground_state": {"method": "r²SCAN", "program": "dft", "energy_above_hull_meV_per_atom": 0, "magnetic_order": "none"}, "notes_on_the_results": {"notes": ["The bands are r²SCAN's, corrected by a fit to HSE06's own levels at 63 k-points. Near the edges the fit misses a point that is left out of it by about 17 meV, on average.", "The bands have an overlap of 3.35 eV, against an overlap of 2.90 eV in r²SCAN with spin–orbit coupling. A narrow gap or an overlap can change much with the method, and these results with it. HSE06 was made self-consistent on a thin k-mesh, which can widen a narrow gap by about 0.05 eV.", "Within 0.3 eV of their bottom, the conduction bands have minima at the zone-boundary point k = (0, 0.5, 0) (one valley) and at the zone-boundary point k = (0.5, 0.5, 0) (one valley, 0.05 eV higher). Here k is in the reciprocal axes of the conventional cell. Valleys with a barrier of under 15 meV between them count as one. Where two bands cross, the interpolation can make the crossing look like a valley.", "The sums count the calculated bands' states within 1.2 eV of the band edges, with BoltzTraP2's limit on the Fermi function's argument (fd._FD_XMAX) set to 60. For the second set, our script finds the mean squared velocity at each energy in bins of 0.005 meV, on up to eight randomly shifted k-meshes.", "BoltzTraP2 interpolated the bands from 2,489 k-points that symmetry leaves distinct, and misses further points in and around the overlap by about 3 meV. The crystal's lattice planes lie up to 8.7 Å apart, so each k-point near a band edge was put on a line of 12 across the zone, at right angles to those planes. As a check, the sums were repeated with lines of half as many, and with a Fourier series that is smoother from one line to the next, and on a coarser mesh of the interpolated bands, each time with other random shifts. That changes the given tables of Seebeck coefficients and conductivities by 3% or less, with a coefficient's size taken as at least 86 μV/K and at most 500.", "If the real crystal has a gap, even HSE06 may leave it too narrow or closed, since the structure was relaxed without one, which can move the bonds that set it.", "The undoped crystal's own electrons and holes change the coefficient by 10 μV/K or more up to 10²¹ per cm³ at 300 K, up to 10²¹ at 600 K and up to 10²¹ at 900 K, and the second set's often at heavier doping and lower temperature too. Those values, of which some even have their sign reversed, hang on the overlap, and on giving electrons and holes the same relaxation time.", "The undoped values hang on the overlap, and the coefficient above all on the assumption that electrons and holes have the same relaxation time. At 300, 600 and 900 K the two sets disagree even in its sign, so the bands alone don't settle it.", "No doping that was calculated gives the coefficient the carriers' own sign, so they have no power factor."]}, "run_times": {"this_property": ["r²SCAN+SOC single point with band energies, 33 runs (12 atoms, 200 k-points): from 27 s (bands at 9 k-points) to 6.5 min (bands at 89 k-points) on 16 vCPUs, summing to 65 min.", "Gaussian-process model of a hybrid's correction to the bands, 5 runs: 1 to 2 s each on 4 vCPUs (AMD EPYC), summing to 9 s.", "HSE06+SOC single point with band energies, 5 runs (12 atoms, 16 k-points, light settings): from 11 min (bands at 9 k-points) to 17 min (bands at 12 k-points) on 16 vCPUs (AMD EPYC), summing to 70 min.", "BoltzTraP2, band interpolation and Boltzmann transport, 4 runs (12 atoms, 25 bands): from 63 s (1,847 irreducible k-points) to 2.8 min (2,489 irreducible k-points) on 4 vCPUs, summing to 6.7 min.", "BoltzTraP2, band interpolation and search for valleys (12 atoms, 25 bands, 716 irreducible k-points): 13 s on 4 vCPUs (AMD EPYC).", "Together these used 36 vCPU-hours."]}}